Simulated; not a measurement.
{"formula": "Ti4Mn3Ga", "space_group": "Pmmm", "property": "magnetic ground state among collinear orders", "method": {"name": "r²SCAN", "program": "dft", "known_error": "On metals of V to Ni other than oxides and halides in our tests, it told rightly whether a magnet has a net moment or is an antiferromagnet in 82 of 96, made strong magnets' net moments 14% too large on average, and gave moments to 13 of 22 that have no magnetic order. Its competing phases and elements may have used any of our builds. Put on one zero, their energies agreed within 0.13 meV per atom in nine of ten, but about one magnetic run in fifty ended in another state."}, "notes": ["The moments are spins alone, and a site's is that within a sphere whose radius is about 0.4 of its atom's shortest bond.", "A label such as Ti1 counts that element's sites, in the structure's order.", "Moments that are too large can reverse the polarisation's sign, as they do in iron.", "In our tests r²SCAN made most magnetic metals' net moments too large, a few by over half. A weak moment can be several times too large, and even a large one may not be real."], "caution": "Some of these results are doubtful; see the notes after them.", "values": {"magnetic_order": "ferrimagnetic", "kind_of_order_is_decided_in_this_method": false, "net_moment_μB_per_formula_unit": 2.31, "magnetisation_T": 0.23, "site_moments_μB": {"Ti1": -0.84, "Ti2": -0.8, "Ti3": -0.73, "Mn1": 1.71, "Mn2": 2.48}, "spin_polarisation_at_fermi_level_percent": -50, "list_of_orders": [{"order": "the ground state's order (spins opposed in all of the Mn1–Ti3 pairs at 2.50 Å, all of the Mn2–Ti1 pairs at 2.60 Å, all of the Mn2–Ti2 pairs at 2.61 Å and none of the Mn1–Mn1 pairs at 3.05 Å)", "energy_meV_per_magnetic_atom": 0}, {"order": "spins opposed in all of the Mn1–Ti3 pairs at 2.50 Å, all of the Mn2–Ti1 pairs at 2.60 Å and none of the Mn1–Mn1 pairs at 3.05 Å (0.6 μB on only 3/4 of the Ti and 1.3 to 1.6 μB on Mn)", "energy_meV_per_magnetic_atom": 47}, {"order": "spins opposed in all of the Mn2–Ti1 pairs at 2.60 Å and all of the Mn2–Ti2 pairs at 2.61 Å (0.5 μB on only half of the Ti and 1.7 μB on only 2/3 of the Mn)", "energy_meV_per_magnetic_atom": 65}]}, "structure": {"cell": {"a": 3.09, "b": 4.403, "c": 8.497}, "sites": [["Ti", "1a", 0, 0, 0], ["Ti", "1c", 0, 0, 0.5], ["Ti", "2r", 0, 0.5, 0.2354], ["Mn", "1f", 0.5, 0.5, 0], ["Mn", "2s", 0.5, 0, 0.2496], ["Ga", "1h", 0.5, 0.5, 0.5]], "relaxed_in": "r²SCAN", "starting_structure": "a calculated one from the Alexandria database"}, "ground_state": {"method": "r²SCAN", "program": "dft", "energy_above_hull_meV_per_atom": 34}, "notes_on_the_results": {"notes": ["By their coarse meshes of k-points, the list's energies can be several meV off.", "The polarisation is averaged over about 0.1 eV, and is negative since it favours the minority spin.", "Another structure of this formula, one built by analogy with a form of Ti₄Mn₃Fe, in space group P4/mmm, lies 27 meV per atom below the crystal.", "The magnetic order is undecided, since the lowest states are too close to rank with confidence. One of them has a net moment of 1.7 μB per formula unit, and the values are for another.", "This is the lowest state found from 29 collinear starts. The list's distances and energies, per Mn, are from rougher runs with fewer k-points, on the structure relaxed from parallel spins. With the two compared states relaxed and with the full k-points, the best other state whose large spins aren't parallel (spins opposed in all of the Mn1–Ti3 pairs at 2.50 Å, all of Mn2–Ti1 at 2.60 Å, all of Mn2–Ti2 at 2.61 Å and none of Mn1–Mn1 at 3.05 Å) lies 2.1 meV per Mn higher. The list leaves out further states, from +86 up."]}}